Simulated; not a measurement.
{"formula": "Ni2Ru3Ir6", "space_group": "P-1", "property": "orbital make-up of the electronic states", "method": {"name": "r²SCAN, with Löwdin's projections of the states", "program": "our DFT code", "known_error": "In our tests on 61 crystals, our DFT code and VASP agreed within 0.05 eV on a centre and 1 point on a share nine times in ten, but another choice of orbitals often changes a share by 10 to 60% of itself, and typically moves a centre by 0.1 eV, or by 0.3 for an early metal's d and 0.7 for a metal's p."}, "notes": ["Our DFT code projects the states on free atoms' orbitals, made orthogonal by Löwdin's method, and our own script averages over energy, so counts and shares are approximate.", "A shell's centre is the mean energy of the middle 80% of its filled states, over all its element's atoms, and its marks are the means around their 10% and 90% points. Its count includes its share of the bonds, so a formally empty shell has one too.", "Energies are from the Fermi level, and states are counted down to −12 eV. A shell may have gaps between its marks, so its centre is a mean and needn't be a level. Weight in a distant band can pull a mark far out, and the centre too.", "Densities of states are of both spins, and are converged to about 5%, except beside narrow peaks and in dips. Those at the Fermi level are averaged over about 0.1 eV, so beside a steep edge they take in its tail.", "The rest of the states lies in shells that aren't named, such as most elements' outer s, or in no orbital, as between the atoms. Most metals' empty p shells aren't projected on, so their neighbours' counts and shares take in part of that weight.", "These states are calculated without spin–orbit coupling, which would split Ir 5d."], "values": {"filled_shells": {"Ni 3d": {"electrons_per_atom": 8.8, "centre_eV": -2.02, "lower_mark_eV": -4.1, "upper_mark_eV": -0.6}, "Ru 4d": {"electrons_per_atom": 7.2, "centre_eV": -3.32, "lower_mark_eV": -6.4, "upper_mark_eV": -0.7}, "Ir 5d": {"electrons_per_atom": 7.8, "centre_eV": -3.92, "lower_mark_eV": -6.6, "upper_mark_eV": -0.9}}, "states_at_the_fermi_level_per_eV_per_atom": 1.03, "mean_states_per_eV_per_atom_in_ranges_from_the_fermi_level": {"−1.5 to 0 eV": 1.2, "−0.3 to 0 eV": 1.04, "0 to 0.3 eV": 1.07, "0 to 1.5 eV": 1.04}, "shares_at_the_fermi_level_percent": {"Ir 5d": 47, "Ru 4d": 28, "Ni 3d": 20, "the rest": 5}, "states_at_the_fermi_level_per_eV_per_atom_of_its_element": {"Ni 3d": 1.16, "Ru 4d": 1.06, "Ir 5d": 0.88}}, "structure": {"cell": {"a": 4.643, "b": 5.946, "c": 5.953, "alpha": 107.23, "beta": 104.95, "gamma": 97.44}, "sites": [["Ni", "2i", 0.2677, 0.4515, 0.0869], ["Ru", "1a", 0, 0, 0], ["Ru", "2i", 0.0882, 0.8177, 0.3682], ["Ir", "2i", 0.1822, 0.6334, 0.7331], ["Ir", "2i", 0.363, 0.2734, 0.4504], ["Ir", "2i", 0.4555, 0.0929, 0.8161]], "relaxed_in": "r²SCAN", "starting_structure": "a calculated one from the Alexandria database"}, "ground_state": {"method": "r²SCAN", "program": "our DFT code", "energy_above_hull_meV_per_atom": 58, "magnetic_order": "none"}, "notes_on_the_results": {"notes": ["Within 1.5 eV of the Fermi level the density of states, per eV and atom and averaged over about 0.1 eV, is highest (1.56) at −1.40 eV. Within 1.5 eV of the Fermi level it is lowest (0.75) at the upper end of that range."]}, "run_times": {"this_property": ["Our DFT code, r²SCAN single point with density of states (11 atoms, 392 k-points, 2,160-point k-mesh for the density of states): 86 s on 16 vCPUs (AMD EPYC)."]}}